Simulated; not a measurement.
{"formula": "Zr2CuAu", "space_group": "P4mm", "property": "Mössbauer parameters", "of": {"nucleus": "197Au"}, "method": {"name": "r²SCAN", "program": "dft", "known_error": "Those of linear gold(I) were 11 to 38% too small, and those of square-planar gold(III) up to 1.9 mm/s off, most of all where the measured one is near zero."}, "notes": ["Spin–orbit coupling is left out, which can move the gradients at and beside Au. In our tests it moved some heavy elements' by next to nothing, and Bi's in Bi₂Se₃ by over half.", "The line was fitted to shifts from −1.47 to +2.45 mm/s, so one outside that range may be further off."], "structure": {"cell": {"a": 3.421, "c": 6.383}, "sites": [["Zr", "1a", 0, 0, 0], ["Zr", "1b", 0.5, 0.5, 0.308], ["Cu", "1a", 0, 0, 0.5348], ["Au", "1b", 0.5, 0.5, 0.7569]], "relaxed_in": "r²SCAN", "starting_structure": "a calculated one from the Open Quantum Materials Database"}, "values": {"sites": {"Au": {"isomer_shift_mm_per_s": null, "quadrupole_splitting_mm_per_s": -1.41, "Vzz_1e21_V_per_m2": -13.3, "asymmetry": 0, "Vzz_axis": "along c (towards a neighbouring Zr)"}}}, "ground_state": {"method": "r²SCAN", "program": "dft", "energy_above_hull_meV_per_atom": 26, "magnetic_order": "none"}, "notes_on_the_results": {"notes": ["The parameters are for atoms at rest. Velocities are for the γ ray of 77.3 keV. The splitting has the sign of eQVzz, for the ground level's tabulated quadrupole moment Q of +547 mb (Stone, IAEA, INDC(NDS)-0833, 2021).", "At Au the isomer shift comes out as +5.39 mm/s.", "By Löwdin's projections in the DFT code, Au's d orbitals hold 9.57 electrons, and dxy + dx²−y² − (dxz + dyz)/2 − dz² is +0.04, with z along the axis of Vzz. These counts move charge from anions to cations, so they compare only between sites with like neighbours, and to about 0.03 electron. A positive imbalance makes Vzz more positive, but uneven p orbitals, which aren't counted, often outweigh it.", "The isomer shift is against a source in Pt, from the density at the nucleus by a straight line that is fitted to the measured shifts of 12 sites. It misses those by nearly a fifth of their range, so the shift isn't given as a value."]}, "run_times": {"this_property": ["r²SCAN single point with electric field gradients (4 atoms, 13,750 k-points): 4.8 min on 4 vCPUs (Intel Xeon).", "r²SCAN single point with electric field gradients on a coarser k-mesh as a check (4 atoms, 5,202 k-points): 3.3 min on 4 vCPUs (Intel Xeon).", "r²SCAN single point (4 atoms, 2,744 k-points): 31 s on 4 vCPUs (AMD EPYC).", "Together these used 34 vCPU-minutes."]}}